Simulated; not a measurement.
{"formula": "C26H42N4", "space_group": "P-1", "property": "relaxed structure and formation energy", "method": {"name": "r²SCAN+rVV10", "program": "dft", "known_error": "On molecular and organic crystals with hydrogen in our tests, none with a Hubbard U, it put 14 formation energies 0.1 eV per atom below their measured enthalpies, and made volumes 5% too small, on average. Its competing phases and elements may have used any of our builds. Put on one zero, their energies agreed within 0.13 meV per atom in nine of ten, but about one magnetic run in fifty ended in another state."}, "notes": ["The hull is built from a list of measured and predicted phases of these elements, in the same method. Most of those were relaxed by a learned potential and then loosely by DFT, which in a few left the potential's cell as it was.", "The formation energy leaves out zero-point energy, which matters with so much hydrogen.", "The cohesive energy is relative to free atoms, and not to free molecules.", "An organic compound can lie far above the hull and still keep, since its bonds change only over high barriers.", "The groups are judged by their atoms' distances, and leave out bonds to metals.", "A label such as C1 counts that element's sites, in the structure's order.", "The formation energy is relative to graphite, H₂ molecules and N₂ molecules.", "Our list of phases has no other structure of this formula, so none was compared.", "In a crystal of molecules, the gap in r²SCAN+rVV10 was typically 35 to 45% narrower than by G₀W₀ in our tests."], "caution": "Some of these results are doubtful; see the notes after them.", "structure": {"cell": {"a": 6.652, "b": 6.529, "c": 13.314, "alpha": 95.53, "beta": 97.83, "gamma": 103.08}, "sites": [["C", "2i", 0.0166, 0.5097, 0.197], ["C", "2i", 0.0833, 0.8198, 0.926], ["C", "2i", 0.0729, 0.3744, 0.4301], ["C", "2i", 0.1349, 0.6125, 0.5894], ["C", "2i", 0.1572, 0.6907, 0.843], ["C", "2i", 0.2584, 0.1351, 0.6754], ["C", "2i", 0.2043, 0.4845, 0.5179], ["C", "2i", 0.2791, 0.0444, 0.7768], ["C", "2i", 0.396, 0.0477, 0.6064], ["C", "2i", 0.3521, 0.6223, 0.8897], ["C", "2i", 0.3847, 1.0441, 0.245], ["C", "2i", 0.4647, 0.8667, 0.6557], ["C", "2i", 0.5123, 0.0938, 0.8224], ["H", "2i", 0.0436, 0.6082, 0.136], ["H", "2i", 0.0944, 0.091, 0.6389], ["H", "2i", 0.0243, 0.3964, 0.7402], ["H", "2i", 0.035, 0.7188, 0.9835], ["H", "2i", 0.0505, 0.1229, 0.1059], ["H", "2i", 0.1913, 0.115, 0.8281], ["H", "2i", 0.1622, 0.4676, 0.2249], ["H", "2i", 0.129, 0.276, 0.3756], ["H", "2i", 0.2062, 0.9556, 0.9649], ["H", "2i", 0.3053, 0.308, 0.6902], ["H", "2i", 0.309, 0.9893, 0.5295], ["H", "2i", 0.2376, 0.9524, 0.2626], ["H", "2i", 0.3103, 0.5156, 0.9461], ["H", "2i", 0.3495, 0.1759, 0.2072], ["H", "2i", 0.3629, 0.4653, 0.5332], ["H", "2i", 0.4124, 0.5376, 0.8307], ["H", "2i", 0.5344, 0.1698, 0.599], ["H", "2i", 0.4768, 0.7561, 0.9289], ["H", "2i", 0.4629, 0.2228, 0.396], ["H", "2i", 0.419, 0.7375, 0.1774], ["H", "2i", 0.5347, 0.0645, 0.9019], ["N", "2i", 0.1818, 0.8155, 0.7553], ["N", "2i", 0.2777, 0.7163, 0.6789]], "relaxed_in": "r²SCAN+rVV10", "before_relaxation": {"source": "a measured one from the Crystallography Open Database", "space_group": "P-1", "cell": {"a": 6.5, "b": 7.23, "c": 13.376, "alpha": 94.3, "beta": 99.04, "gamma": 105.08}, "sites": [["C", "2i", 0.0116, 0.4979, 0.1945], ["C", "2i", 0.0678, 0.8033, 0.9228], ["C", "2i", 0.0929, 0.3986, 0.437], ["C", "2i", 0.127, 0.6189, 0.5886], ["C", "2i", 0.1513, 0.6989, 0.8412], ["C", "2i", 0.1821, 0.0887, 0.6609], ["C", "2i", 0.216, 0.5143, 0.5246], ["C", "2i", 0.2249, 0.0207, 0.7654], ["C", "2i", 0.3354, 0.0327, 0.5951], ["C", "2i", 0.3684, 0.6668, 0.8874], ["C", "2i", 0.4083, 0.9976, 0.2526], ["C", "2i", 0.4401, 0.8946, 0.6505], ["C", "2i", 0.4658, 0.1021, 0.8111], ["H", "2i", 0.026, 0.5725, 0.1365], ["H", "2i", 0.0295, 0.028, 0.6275], ["H", "2i", 0.0391, 0.4327, 0.753], ["H", "2i", 0.0529, 0.7271, 0.9802], ["H", "2i", 0.0736, 0.1804, 0.1062], ["H", "2i", 0.1374, 0.0696, 0.8109], ["H", "2i", 0.1527, 0.4801, 0.2229], ["H", "2i", 0.1598, 0.331, 0.3941], ["H", "2i", 0.1706, 0.9302, 0.9468], ["H", "2i", 0.2068, 0.2305, 0.6686], ["H", "2i", 0.2533, 0.9694, 0.5271], ["H", "2i", 0.2851, 0.9003, 0.27], ["H", "2i", 0.3485, 0.5883, 0.9437], ["H", "2i", 0.3499, 0.0889, 0.213], ["H", "2i", 0.3658, 0.522, 0.5414], ["H", "2i", 0.4219, 0.5998, 0.835], ["H", "2i", 0.4478, 0.149, 0.5859], ["H", "2i", 0.4736, 0.7917, 0.9132], ["H", "2i", 0.476, 0.1601, 0.3947], ["H", "2i", 0.4882, 0.7567, 0.1908], ["H", "2i", 0.4937, 0.0766, 0.883], ["N", "2i", 0.1525, 0.8074, 0.7497], ["N", "2i", 0.2688, 0.7344, 0.6778]]}}, "values": {"formation_energy_eV_per_atom": -0.078, "energy_above_hull_meV_per_atom": 138, "cohesive_energy_eV_per_atom": 4.49, "band_gap_eV": 3.02, "gap_is_direct": false, "least_direct_gap_eV": 3.09, "density_g_per_cm3": 1.23, "volume_Å3_per_atom": 7.68, "magnetic_order": "none", "covalent_groups_of_non_metals_per_formula_unit": {"C26H42N4": 1}, "dimensions_of_bonding": 0, "is_polar": false, "nearest_neighbours_Å": {"C–H": 1.08, "C–C": 1.39, "C–N": 1.42}, "neighbours": {"C1, C2 and C10": "3 H at 1.09 Å and 1 C at 1.53 to 1.54 Å", "C3 and C7": "1 H at 1.08 Å and 2 C at 1.39 to 1.40 Å (C–C–C 121 to 122°)", "C4": "2 C at 1.39 and 1.40 Å and 1 N at 1.42 Å", "C5": "1 N at 1.49 Å and 3 C (2 at 1.53 and 1 at 1.54 Å)", "C6, C9, C11 and C13": "2 H at 1.09 to 1.10 Å (106 to 107° apart) and 2 C at 1.52 to 1.54 Å (C–C–C 107 to 109°)", "C8 and C12": "1 H at 1.09 Å, 1 N at 1.47 to 1.49 Å and 2 C at 1.52 to 1.54 Å", "H1, H2, H3, H4, H5, H6, H7, H8, H9, H10, H11, H12, H13, H14, H15, H16, H17, H18, H19, H20 and H21": "1 C at 1.08 to 1.10 Å", "N1 and N2": "1 N at 1.45 Å and 2 C at 1.42 to 1.49 Å"}, "lowest_mixture_of_other_formulas": [{"formula": "CH4", "space_group": "I-43m", "share_of_atoms": 0.521, "formation_energy_eV_per_atom": -0.258, "structure_is_from": "the Materials Project"}, {"formula": "C", "share_of_atoms": 0.257}, {"formula": "NH3", "space_group": "P2_13", "share_of_atoms": 0.222, "formation_energy_eV_per_atom": -0.365, "structure_is_from": "the Materials Project"}], "energy_above_that_mixture_meV_per_atom": 138}, "measured": ["Measured at 133 K: a = 6.500 Å, b = 7.230 Å, c = 13.376 Å, α = 94.30°, β = 99.04° and γ = 105.08° (Journal of the American Chemical Society, 1996; COD 4117157). The relaxed volume is 7.0% smaller. In the measured cell, the relaxed fractional coordinates put the farthest atom 0.73 Å from its measured place."], "notes_on_the_results": {"notes": ["DFT reaches this structure both by itself and after a learned potential has taken the relaxation's first steps. No distortion of lower symmetry was looked for, except any that an order of spins or orbitals brings, so the crystal may be unstable against one.", "The crystal's relaxation moved far from the starting structure.", "Its volume ends 7% smaller and its cell's b ends 10% shorter than in the measured structure from which it began. The calculation leaves out thermal and zero-point expansion.", "The strongest bonds, judged by their lengths, form separate C₂₆H₄₂N₄ groups, and the shortest contact between those is H–H at 2.11 Å. Between atoms other than H it is C–C at 3.29 Å.", "No moments survive from a start with parallel spins.", "The band gap is indirect, from the zone-boundary point k = (0.5, −0.5, 0) to the zone-boundary point k = (0, 0.5, −0.5). The least direct gap lies at the zone-boundary point k = (0, 0.5, −0.5). Here k is in the reciprocal axes of the conventional cell."]}, "run_times": {"relaxation_and_ground_state": ["The learned potential PET-MAD, first guess at the structure, which DFT may not use (72 atoms): 57 s on 4 vCPUs (AMD EPYC).", "r²SCAN+rVV10 single point, 2 runs (72 atoms, spin-polarised): 12 s (18 k-points) and 15 s (24 k-points) on 16 vCPUs (AMD EPYC).", "r²SCAN+rVV10 relaxation, 5 runs (72 atoms): from 10 s (18 k-points, 2 steps) to 38 s (18 k-points, 15 steps) on 16 vCPUs (AMD EPYC), summing to 1.7 min.", "r²SCAN+rVV10 single point with band energies, 3 runs (72 atoms, 18 k-points): from 10 s (bands at 30 k-points) to 23 s (bands at 80 k-points) on 16 vCPUs (AMD EPYC), summing to 47 s.", "Together these used 50 vCPU-minutes."]}}